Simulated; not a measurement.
{"material": "amorphous SiO₂/largely crystalline HfO₂ with an oxide layer of 75% Zr and 25% B", "family": "dipole layers between amorphous silica and largely crystalline hafnia", "design": {"dopant": "B", "codopant": "Zr", "share": 75}, "added_cations_1e14_per_cm2": {"B": 1.81, "Zr": 5.44}, "method": "Learned potentials made this structure. NEP89 quenched the two films, and PET-MAD relaxed them, and then, with every mass set to 25 u, melted the middle of the stack at 5000 K, held it at 3200 K for 4.5 ps, cooled it to 1400 K in 9 ps and then to 100 K, and relaxed it. r²SCAN at 500 eV (PAW, Γ point, dipole correction) then relaxed it for up to 12 steps, towards 0.12 eV/Å. Atoms tagged 0 stayed where the potentials put them, and those tagged 2 moved as one body. The undoped stacks' and crystalline oxides' values were calculated beforehand in the DFT code, with the same PAW files. A threshold shift is the vacuum step of a blank, which is the same stack with a layer of HfO₂, less this stack's.", "check_against_measurements": "This method missed its check: for six elements, differences between mean shifts were 0.32 V off, where 0.25 was allowed and predicting no change gives 0.44. That supports a large change's direction, and not its size. The other quantities are unchecked. No measured shift was compared for B. No measured shift was compared for Zr.", "limits": "There is no silicon channel, gate metal or fixed charge, and the layer was put at the interface by hand. The potentials have no explicit long-range electrostatics. PET-MAD's energies favour large dipoles more than r²SCAN's do, so it probably exaggerates differences between layers. The slab's free faces can set its gap. The melt's height is fixed by an assumed volume for each oxide, which the added thickness mostly repeats.", "note": "This is one small glass. Its step scatters from glass to glass by 0.6 to 1.2 V, depending on the layer, so only the mean of many is a prediction. A state's shares are as the DFT code divides it among the atoms, and another division would give other shares.", "zero_of_the_shifts": "The blank only adds HfO₂ to HfO₂, which should shift nothing, yet its vacuum step lies 0.26 ± 0.05 V from that of the stack with no layer, for an unknown cause. So the zero of these shifts is unsure by about that much, and those from the blank were mostly more negative than the measured ones. This layer's mean shift is negative from the blank and positive from the stack with no layer, so the calculation doesn't show which way it moves a threshold.", "threshold_shift_of_all_cells_V": {"mean": -0.106, "standard_error": 0.074, "cells": 128, "mean_from_the_stack_with_no_layer": 0.158}, "r2SCAN": {"vacuum_step_hafnia_less_silica_eV": -1.42, "slab_gap_eV": 4.397, "highest_filled_state_shares": {"O": 0.95, "Si": 0.03, "Hf": 0.0, "Zr": 0.01, "B": 0.0}, "lowest_empty_state_shares": {"O": 0.39, "Si": 0.0, "Hf": 0.4, "Zr": 0.2, "B": 0.0}, "threshold_shift_V": 0.038, "largest_force_left_eV_per_angstrom": 0.827, "dopants": {"B": {"effective_coordination_number": 2.99, "oxygen_bond_angstrom": 1.392, "share_of_its_oxygens_on_Si": 0.17, "share_of_its_oxygens_on_Hf": 0.67}, "Zr": {"effective_coordination_number": 4.73, "oxygen_bond_angstrom": 2.075, "share_of_its_oxygens_on_Si": 0.44, "share_of_its_oxygens_on_Hf": 0.44}}, "Si_O_Si_bridges": 42, "oxygens_on_one_Si": 12, "O_O_bonds": 0}, "structure_from_the_learned_potentials": {"cell_angstrom": [10.5, 10.5, 29.0], "elements": "O O O O O O O O Si O Si O O O Si O Si O O Si O Si O O Si Si Si O O O Si O O O Si O Si O O O Si O O O O O O O O Si Si Si Si O Si O O O O Si O O Si O Si O Si O O O Si Si Hf O O Hf Hf O O O O Hf O O O O O Hf O Hf O O O O Hf O O Hf O Hf O Hf O O O O O O Hf O O O O Hf Hf Hf O Hf O O Hf O O O Hf O Hf O O O Hf Hf O O Hf O Hf O O O Hf O Hf O O O O O Zr Zr O O B Zr O Zr O O O Zr Zr O B O O O O", "tags": "00101010110110110010100000011110010101010110100010100010111100111010101121212222121221211112112121121212221122221211212211212212212211211112121111111111111111111111111", "positions_angstrom": [[5.346, 7.885, 5.542], [6.791, 5.822, 5.942], [7.904, 8.773, 11.74], [0.037, 2.566, 6.758], [7.504, 6.014, 12.438], [3.437, 4.273, 8.176], [2.101, 5.923, 14.199], [1.665, 0.792, 5.789], [4.403, 8.045, 11.495], [9.017, 9.559, 9.468], [1.586, 2.216, 6.552], [7.305, 5.098, 9.979], [9.391, 7.218, 10.547], [2.336, 8.826, 7.288], [8.343, 0.547, 9.452], [1.503, 3.15, 9.825], [7.77, 0.373, 6.39], [4.191, 5.452, 5.918], [5.409, 4.301, 11.48], [1.474, 7.513, 7.764], [5.322, 9.343, 11.928], [8.383, 5.905, 6.212], [7.542, 0.557, 7.986], [5.347, 9.317, 7.738], [9.937, 8.491, 6.002], [5.214, 8.133, 8.852], [2.143, 9.734, 5.927], [10.29, 3.295, 11.844], [7.928, 8.443, 14.584], [4.042, 8.372, 9.913], [0.331, 2.329, 10.661], [5.153, 6.782, 7.937], [8.458, 3.424, 8.077], [5.332, 2.096, 12.618], [2.932, 2.97, 8.991], [1.204, 1.182, 11.479], [5.375, 6.476, 6.34], [5.464, 9.53, 15.137], [8.534, 5.994, 7.837], [4.672, 4.889, 14.141], [9.028, 3.075, 6.579], [7.124, 0.123, 13.368], [10.01, 4.95, 9.578], [8.937, 9.77, 6.091], [0.908, 5.806, 11.608], [9.098, 7.178, 5.465], [3.725, 9.862, 5.486], [1.899, 6.135, 6.984], [9.577, 1.593, 9.826], [8.52, 4.809, 8.947], [8.252, 8.329, 10.172], [2.922, 4.879, 6.746], [5.168, 9.394, 6.109], [10.449, 7.977, 7.456], [7.05, 9.83, 14.831], [0.84, 8.941, 5.222], [6.793, 8.087, 9.488], [7.19, 0.513, 10.651], [3.094, 7.803, 12.405], [2.184, 1.648, 12.69], [6.382, 10.398, 5.676], [2.355, 1.893, 7.938], [0.224, 6.259, 10.233], [4.126, 2.517, 10.004], [6.8, 10.038, 11.918], [8.192, 1.866, 5.882], [4.515, 2.967, 11.544], [2.261, 3.598, 5.954], [1.333, 7.051, 9.329], [8.988, 4.465, 5.727], [1.994, 7.516, 13.648], [6.44, 5.544, 11.332], [3.949, 2.393, 23.352], [1.491, 9.398, 18.209], [2.66, 4.146, 23.722], [5.496, 7.723, 18.456], [1.283, 4.145, 22.252], [0.161, 9.396, 21.956], [7.941, 5.889, 21.762], [7.935, 9.39, 21.761], [6.709, 9.389, 18.208], [3.946, 9.393, 23.353], [6.764, 7.66, 20.104], [5.414, 5.894, 21.955], [5.1, 7.644, 23.774], [6.837, 4.174, 20.085], [2.687, 9.394, 21.77], [5.636, 4.313, 18.283], [1.543, 7.591, 20.093], [0.209, 4.279, 18.045], [9.985, 3.72, 16.359], [7.905, 7.642, 23.714], [6.765, 0.626, 20.075], [1.56, 5.926, 17.988], [1.282, 7.646, 22.254], [9.512, 9.334, 18.116], [2.654, 0.644, 23.724], [5.477, 0.588, 18.427], [4.068, 0.692, 19.852], [3.951, 5.893, 23.35], [9.338, 0.602, 20.05], [6.534, 4.145, 22.247], [6.522, 2.418, 18.21], [10.346, 7.646, 23.778], [5.102, 4.144, 23.775], [2.657, 7.646, 23.726], [1.985, 0.728, 15.778], [1.585, 4.214, 20.082], [9.194, 9.393, 23.345], [2.691, 5.897, 21.769], [0.164, 2.396, 21.956], [5.41, 9.396, 21.957], [3.858, 1.999, 17.748], [9.196, 2.395, 23.346], [8.73, 2.124, 15.938], [0.172, 0.548, 18.529], [5.097, 0.645, 23.777], [2.732, 2.415, 19.593], [7.904, 0.646, 23.71], [10.344, 0.645, 23.774], [2.921, 9.416, 19.614], [9.068, 1.761, 17.917], [7.907, 4.147, 23.723], [9.304, 7.646, 20.014], [6.527, 0.646, 22.245], [7.938, 2.403, 21.762], [8.151, 9.382, 19.663], [0.166, 5.897, 21.961], [10.348, 4.143, 23.776], [1.559, 0.625, 20.112], [1.281, 0.645, 22.252], [9.196, 5.893, 23.348], [2.996, 3.023, 12.26], [1.171, 2.383, 18.303], [6.53, 7.645, 22.244], [4.051, 7.611, 19.836], [2.855, 5.872, 19.554], [4.249, 9.411, 17.978], [9.536, 6.07, 18.058], [2.689, 2.392, 21.77], [8.203, 5.879, 19.63], [5.411, 2.396, 21.957], [8.074, 2.338, 19.622], [7.556, 0.419, 15.903], [5.337, 6.748, 11.296], [9.677, 5.536, 13.902], [4.243, 6.134, 17.666], [2.811, 3.536, 16.201], [0.202, 7.683, 18.529], [5.638, 3.135, 14.389], [3.051, 0.396, 13.2], [10.224, 1.076, 15.255], [3.644, 2.443, 16.451], [3.637, 5.281, 15.719], [6.759, 6.013, 18.188], [0.619, 4.576, 13.148], [2.64, 8.379, 14.884], [4.379, 1.785, 15.455], [0.44, 7.903, 13.341], [8.923, 7.28, 13.27], [3.55, 10.161, 14.958], [9.285, 4.023, 19.505], [1.021, 1.347, 15.057], [1.34, 2.26, 13.99], [7.511, 3.111, 14.738], [4.023, 4.13, 19.472], [5.32, 4.094, 16.362]]}, "structure_after_r2SCAN": {"cell_angstrom": [10.5, 10.5, 29.0], "elements": "O O O O O O O O Si O Si O O O Si O Si O O Si O Si O O Si Si Si O O O Si O O O Si O Si O O O Si O O O O O O O O Si Si Si Si O Si O O O O Si O O Si O Si O Si O O O Si Si Hf O O Hf Hf O O O O Hf O O O O O Hf O Hf O O O O Hf O O Hf O Hf O Hf O O O O O O Hf O O O O Hf Hf Hf O Hf O O Hf O O O Hf O Hf O O O Hf Hf O O Hf O Hf O O O Hf O Hf O O O O O Zr Zr O O B Zr O Zr O O O Zr Zr O B O O O O", "tags": "00101010110110110010100000011110010101010110100010100010111100111010101121212222121221211112112121121212221122221211212211212212212211211112121111111111111111111111111", "positions_angstrom": [[5.346, 7.885, 5.542], [6.791, 5.822, 5.942], [7.91, 8.822, 11.677], [0.037, 2.566, 6.758], [7.476, 6.027, 12.373], [3.437, 4.273, 8.176], [2.045, 5.794, 14.12], [1.665, 0.792, 5.789], [4.426, 7.923, 11.455], [9.04, 9.516, 9.396], [1.586, 2.216, 6.552], [7.254, 5.011, 9.941], [9.384, 7.213, 10.574], [2.336, 8.826, 7.288], [8.401, 0.521, 9.406], [1.564, 3.156, 9.888], [7.77, 0.373, 6.39], [4.191, 5.452, 5.918], [5.638, 4.015, 11.674], [1.474, 7.513, 7.764], [5.377, 9.211, 11.861], [8.383, 5.905, 6.212], [7.542, 0.557, 7.986], [5.347, 9.317, 7.738], [9.937, 8.491, 6.002], [5.214, 8.133, 8.852], [2.143, 9.734, 5.927], [10.292, 3.196, 11.877], [7.943, 8.411, 14.529], [4.032, 8.319, 9.904], [0.378, 2.281, 10.676], [5.153, 6.782, 7.937], [8.458, 3.424, 8.077], [5.558, 1.639, 12.22], [2.932, 2.97, 8.991], [1.307, 1.103, 11.374], [5.375, 6.476, 6.34], [5.438, 9.442, 14.798], [8.534, 5.994, 7.837], [4.79, 5.005, 13.901], [9.028, 3.075, 6.579], [7.244, 0.106, 13.271], [9.99, 4.932, 9.604], [8.937, 9.77, 6.091], [0.802, 5.761, 11.698], [9.098, 7.178, 5.465], [3.725, 9.862, 5.486], [1.899, 6.135, 6.984], [9.645, 1.553, 9.798], [8.52, 4.809, 8.947], [8.253, 8.325, 10.146], [2.922, 4.879, 6.746], [5.168, 9.394, 6.109], [10.449, 7.977, 7.456], [7.028, 9.76, 14.636], [0.84, 8.941, 5.222], [6.783, 8.056, 9.491], [7.222, 0.498, 10.548], [3.105, 7.662, 12.339], [2.321, 1.459, 12.594], [6.382, 10.398, 5.676], [2.355, 1.893, 7.938], [0.223, 6.226, 10.287], [4.256, 2.476, 9.797], [6.765, 10.09, 11.83], [8.192, 1.866, 5.882], [4.716, 2.656, 11.327], [2.261, 3.598, 5.954], [1.309, 7.016, 9.335], [8.988, 4.465, 5.727], [2.001, 7.386, 13.552], [6.444, 5.453, 11.311], [4.698, 2.252, 22.701], [2.314, 9.25, 17.507], [3.409, 4.006, 23.071], [6.217, 7.566, 17.902], [2.032, 4.004, 21.601], [0.91, 9.255, 21.305], [8.69, 5.748, 21.11], [8.684, 9.25, 21.11], [7.433, 9.192, 17.651], [4.694, 9.252, 22.702], [7.528, 7.458, 19.477], [6.163, 5.754, 21.303], [5.848, 7.503, 23.122], [7.574, 4.026, 19.434], [3.436, 9.253, 21.118], [6.31, 4.188, 17.663], [2.251, 7.423, 19.406], [0.885, 4.073, 17.191], [10.462, 3.586, 15.474], [8.654, 7.501, 23.063], [7.506, 0.547, 19.372], [2.293, 5.743, 17.265], [2.031, 7.506, 21.603], [10.26, 9.189, 17.432], [3.403, 0.503, 23.073], [6.25, 0.443, 17.725], [4.829, 0.566, 19.227], [4.7, 5.752, 22.699], [10.064, 0.469, 19.337], [7.283, 4.004, 21.596], [7.336, 2.381, 17.435], [11.095, 7.505, 23.126], [5.85, 4.003, 23.124], [3.406, 7.506, 23.074], [1.625, 0.563, 15.606], [2.339, 4.124, 19.482], [9.943, 9.252, 22.694], [3.44, 5.756, 21.118], [0.912, 2.255, 21.305], [6.159, 9.255, 21.306], [4.362, 1.772, 17.157], [9.945, 2.254, 22.695], [8.746, 2.035, 15.532], [0.956, 0.402, 17.765], [5.846, 0.504, 23.126], [3.423, 2.279, 18.996], [8.653, 0.505, 23.059], [11.093, 0.504, 23.123], [3.689, 9.324, 19.006], [9.812, 1.685, 17.228], [8.656, 4.006, 23.072], [10.051, 7.494, 19.305], [7.276, 0.505, 21.594], [8.687, 2.262, 21.111], [8.931, 9.251, 19.017], [0.915, 5.756, 21.31], [11.097, 4.002, 23.125], [2.292, 0.44, 19.44], [2.03, 0.504, 21.601], [9.944, 5.752, 22.697], [3.293, 2.719, 12.174], [1.751, 2.302, 17.858], [7.279, 7.504, 21.593], [4.795, 7.502, 19.289], [3.546, 5.741, 18.965], [4.982, 9.282, 17.392], [10.278, 5.916, 17.348], [3.438, 2.251, 21.119], [8.946, 5.73, 18.945], [6.16, 2.255, 21.305], [8.858, 2.206, 18.975], [7.352, 0.435, 15.756], [5.23, 6.53, 11.203], [9.544, 5.636, 13.9], [4.901, 6.034, 17.168], [3.006, 3.49, 15.974], [0.938, 7.541, 17.807], [5.726, 3.169, 13.859], [2.991, 0.106, 13.167], [10.03, 0.948, 14.561], [4.037, 2.482, 15.981], [3.772, 5.294, 15.484], [7.462, 5.849, 17.51], [0.428, 4.448, 13.339], [2.745, 8.173, 14.817], [4.367, 1.78, 14.824], [0.482, 7.904, 13.333], [8.952, 7.323, 13.122], [3.542, 10.015, 14.964], [10.031, 3.899, 18.758], [0.837, 1.207, 14.694], [1.45, 2.125, 13.821], [7.59, 3.12, 14.346], [4.762, 3.973, 18.878], [5.412, 3.745, 15.922]]}, "run_times": ["melt and quench of 2 cells with the learned potential PET-MAD, 64 runs (167 atoms): 2,121 to 6,222 s each on 4 vCPUs (AMD EPYC, Intel Xeon).", "r²SCAN relaxation, 128 runs (167 atoms): 126 to 1,137 s each on 16 vCPUs (AMD EPYC, Intel Xeon).", "HSE06 single point, 4 runs (167 atoms): 639 to 1,405 s each on 16 vCPUs (AMD EPYC, Intel Xeon)."]}